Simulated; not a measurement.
{"formula": "CoFeGe2O6", "space_group": "C2/c", "property": "relaxed structure and formation energy", "method": {"name": "r²SCAN+U (U = 2.3 eV on Co and 2.5 eV on Fe)", "program": "dft", "known_error": "On oxides and halides with a U in our tests, it missed measured formation enthalpies by 0.03 eV per atom and volumes by 1% on average. Its competing phases and elements may have used any of our builds. Put on one zero, their energies agreed within 0.13 meV per atom in nine of ten, but about one magnetic run in fifty ended in another state."}, "notes": ["A learned potential took the relaxation's first steps, and DFT finished it. No distortion of lower symmetry was looked for, except any that an order of spins or orbitals brings, so the crystal may be unstable against one.", "The hull is built from a list of measured and predicted phases of these elements, in the same method. Most of those were relaxed by a learned potential and then loosely by DFT, which in a few left the potential's cell as it was.", "The energies of the metals with a U, and of O₂, F₂ and Cl₂, each have a shift that is fitted to measured formation enthalpies.", "A label such as O1 counts that element's sites, in the structure's order.", "The formation energy is relative to Co's fitted energy, Fe's fitted energy, diamond Ge and O₂'s fitted energy.", "Our list of phases has no other structure of this formula, so none was compared.", "Its gap is called direct or indirect in the zone of the magnetic cell, which is twice as large as the crystal's primitive cell and folds its bands.", "In our tests on oxides, the gap in r²SCAN with a U missed measured ones by 0.5 eV on average, and was about as often too wide as too narrow.", "r²SCAN+U can choose the wrong magnetic order, or give one to a crystal that really has none."], "caution": "Some of these results are doubtful; see the notes after them.", "structure": {"cell": {"a": 9.689, "b": 9.121, "c": 5.178, "beta": 100.49}, "sites": [["Co", "4e", 0, 0.2286, 0.25], ["Fe", "4e", 0, 0.5904, 0.25], ["Ge", "8f", 0.1976, 0.0937, 0.7855], ["O", "8f", 0.1156, 0.2413, 0.6168], ["O", "8f", 0.1194, 0.4071, 0.1411], ["O", "8f", 0.1393, 0.0671, 0.0937]], "relaxed_in": "r²SCAN+U (U = 2.3 eV on Co and 2.5 eV on Fe)", "before_relaxation": {"source": "a calculated one from the Alexandria database", "space_group": "C2/c", "cell": {"a": 9.808, "b": 9.237, "c": 5.24, "beta": 101}, "sites": [["Co", "4e", 0, 0.2289, 0.25], ["Fe", "4e", 0, 0.5915, 0.25], ["Ge", "8f", 0.1983, 0.0937, 0.7828], ["O", "8f", 0.115, 0.2407, 0.6142], ["O", "8f", 0.1183, 0.407, 0.1418], ["O", "8f", 0.1405, 0.0678, 0.0913]]}}, "values": {"formation_energy_eV_per_atom": -1.718, "energy_above_hull_meV_per_atom": 14, "band_gap_eV": 1.1, "gap_is_direct": true, "least_direct_gap_eV": 1.1, "density_g_per_cm3": 5.26, "volume_Å3_per_atom": 11.25, "magnetic_order": "antiferromagnetic", "kind_of_order_is_decided_in_this_method": true, "net_moment_μB_per_formula_unit": 0.0, "dimensions_of_bonding": 3, "is_polar": false, "nearest_neighbours_Å": {"Ge–O": 1.72, "Co–O": 2.03, "Fe–O": 2.09}, "neighbours": {"Co": "6 O (2 at 2.03, 2 at 2.13 and 2 at 2.25 Å) [CoO₆ octahedron, uneven bonds, angles 80 to 98°]", "Fe": "6 O (2 at 2.09, 2 at 2.14 and 2 at 2.17 Å) [FeO₆ octahedron, angles 79 to 98°]", "Ge": "4 O (1 at 1.72, 1 at 1.74 and 2 at 1.80 Å) [GeO₄ tetrahedron, angles 105 to 118°]", "O1": "1 Ge at 1.72 Å, 1 Co at 2.03 Å and 1 Fe at 2.09 Å", "O2": "1 Ge at 1.74 Å, 1 Co at 2.13 Å and 2 Fe at 2.14 and 2.17 Å", "O3": "2 Ge at 1.80 Å (119° apart) and 1 Co at 2.25 Å"}, "shortest_distances_of_other_pairs_Å": {"Fe–Fe": 3.07, "Co–Fe": 3.07, "Ge–Ge": 3.1, "Co–Ge": 3.31, "Fe–Ge": 3.41}, "lowest_mixture_of_other_formulas": [{"formula": "Co2GeO4", "space_group": "Fd-3m", "share_of_atoms": 0.35, "formation_energy_eV_per_atom": -1.586, "structure_is_from": "the Materials Project"}, {"formula": "Fe2GeO4", "space_group": "Fd-3m", "share_of_atoms": 0.35, "formation_energy_eV_per_atom": -1.718, "structure_is_from": "the Materials Project"}, {"formula": "GeO2", "space_group": "P4_2/mnm", "share_of_atoms": 0.3, "formation_energy_eV_per_atom": -1.917, "structure_is_from": "the Materials Project"}], "energy_above_that_mixture_meV_per_atom": 14}, "notes_on_the_results": {"notes": ["Through its 6 O, Co shares edges with 3 Fe, and corners with 8 Ge. Through its 6 O, Fe shares edges with 3 Co and 2 Fe, and corners with 6 Ge. Through its 4 O, Ge shares corners with 4 Co, 3 Fe and 2 Ge (Ge–O–Ge 119°).", "Occupations of the d shells' natural orbitals, out of 1 for each spin, with U = 2.3 eV on Co and 2.5 eV on Fe: Co, majority 1.00 × 3, 0.99 × 2 and minority 0.99 × 2, 0.12, 0.08, 0.04; Fe, majority 1.00 × 3, 0.99 × 2 and minority 0.98, 0.11, 0.10, 0.03 × 2.", "The electrons with a U may settle in several states, and this is the lowest that a search found in this cell."]}, "run_times": {"relaxation_and_ground_state": ["The learned potential PET-OMat, first guess at the structure, which DFT may not use (20 atoms): 7 s on 4 vCPUs (AMD EPYC).", "r²SCAN+U single point, 6 runs: from 15 s (20 atoms, 90 k-points, light settings) to 40 s (20 atoms, 48 k-points, spin-polarised) on 4 vCPUs (AMD EPYC), summing to 2.6 min.", "r²SCAN+U single point, 30 runs (spin-polarised): from 12 s (20 atoms, 90 k-points, light settings) to 50 s (40 atoms, 96 k-points) on 16 vCPUs (AMD EPYC), summing to 13 min.", "r²SCAN+U search for the lowest filling of the orbitals, 2 runs (spin-polarised, light settings): 45 s (40 atoms, 6 k-points) and 5.8 min (20 atoms, 12 k-points) on 4 vCPUs (AMD EPYC).", "r²SCAN+U relaxation (20 atoms, 90 k-points, spin-polarised, 6 steps): 26 s on 16 vCPUs (AMD EPYC).", "r²SCAN+U single point with band energies, 2 runs (40 atoms, 96 k-points, spin-polarised): 35 s (bands at 11 k-points) and 56 s (bands at 47 k-points) on 16 vCPUs (AMD EPYC).", "Together these used 4.5 vCPU-hours."]}}